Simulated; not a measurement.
{"formula": "ZrTi2NiPd3As4", "space_group": "Pm", "property": "Bader charges", "method": {"name": "r²SCAN, with Bader's analysis of the density", "program": "our DFT code", "known_error": "In our tests on over 100 crystals, our DFT code's and VASP's mean charges of an element differed by 0.01 e in the median, and by about 0.3 e at most, in perchlorates, where our DFT code's match a calculation with all the electrons."}, "notes": ["Sites are numbered by element in the order of the structure's list, and are given only where an element's atoms differ by 0.05 e or more.", "A Bader charge is not an oxidation state: in a salt it's usually smaller, and in an alloy it also counts how the atoms share the space.", "Our own script averages the atoms' charges, and gives any maximum of the density on a bond between two like atoms of a non-metal or metalloid to those atoms.", "Electrons between the atoms, as in an electride, count as an atom's unless the density has a maximum there."], "values": {"mean_charges_e": {"Zr": 1.64, "Ti": 1.47, "Ni": -0.15, "Pd": -0.44, "As": -0.78}, "charges_of_unlike_sites_e": {"Ti1": 1.44, "Ti2": 1.5, "Pd1": -0.45, "Pd2": -0.39, "Pd3": -0.49, "As1": -0.67, "As2": -0.58, "As3": -0.8, "As4": -1.06}, "mean_basin_volumes_Å3": {"Zr": 13.4, "Ti": 10.7, "Ni": 12.8, "Pd": 18.1, "As": 20.5}}, "structure": {"cell": {"a": 6.453, "b": 3.792, "c": 7.517, "beta": 90.55}, "sites": [["Zr", "1a", 0, 0, 0], ["Ti", "1a", 0.5009, 0, 0.1287], ["Ti", "1b", 0.9201, 0.5, 0.62], ["Ni", "1b", 0.8263, 0.5, 0.255], ["Pd", "1a", 0.0866, 0, 0.3712], ["Pd", "1a", 0.6108, 0, 0.7352], ["Pd", "1b", 0.3159, 0.5, 0.8696], ["As", "1a", 0.2017, 0, 0.6795], ["As", "1a", 0.6939, 0, 0.4177], ["As", "1b", 0.2338, 0.5, 0.1976], ["As", "1b", 0.7083, 0.5, 0.9488]], "relaxed_in": "r²SCAN", "starting_structure": "a calculated one from the Open Quantum Materials Database"}, "ground_state": {"method": "r²SCAN", "program": "our DFT code", "energy_above_hull_meV_per_atom": 30, "magnetic_order": "none"}, "run_times": {"this_property": ["Our DFT code, r²SCAN single point with Bader charges (11 atoms, 480 k-points): 71 s on 16 vCPUs (Intel Xeon)."]}}